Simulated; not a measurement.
{"formula": "KAg2F3", "space_group": "Cmc2_1", "property": "spin–orbit splittings at the band edges", "method": {"name": "r²SCAN with spin–orbit coupling", "program": "dft", "known_error": "In our tests on 11 semiconductors with no atom heavier than tellurium, r²SCAN's split-off energies were typically 5% under the measured ones (in Carrier and Wei, arXiv:cond-mat/0403409), while its gaps are usually too narrow, and its spin splittings have had only one test against measurement (Sakano et al., arXiv:1205.3005)."}, "notes": ["The bands, and so the gap, were made self-consistent with spin–orbit coupling, with no atom moved.", "Coordinates of k are in the reciprocal axes of the conventional cell.", "The remaining notes are on the crystal's structure and ground state.", "r²SCAN puts Cu's and Ag's filled d levels too high, so such a compound's gap is typically 1 to 2 eV too narrow, and can close."], "caution": "The crystal's structure or ground state is in some doubt; see the notes after the results.", "structure": {"cell": {"a": 12.104, "b": 5.411, "c": 5.786}, "sites": [["K", "4a", 0, 0.1655, 0], ["Ag", "8b", 0.1868, 0.3711, 0.4984], ["F", "4a", 0, 0.3467, 0.4963], ["F", "8b", 0.1685, 0.0011, 0.749]], "relaxed_in": "r²SCAN", "starting_structure": "a calculated one from the Alexandria database"}, "values": {"r²SCAN_gap_without_the_coupling_eV": 1.18, "r²SCAN_gap_with_the_coupling_eV": 1.14, "valence_top_at": "zone-boundary point k = (1, 0, 0)", "conduction_bottom_at": "Γ", "valence_spin_splitting_meV": 0, "valence_spin_splitting_coefficient_α_eV_Å": "under 0.05", "conduction_spin_splitting_meV": 0, "conduction_spin_splitting_coefficient_α_eV_Å": "under 0.05"}, "ground_state": {"method": "r²SCAN", "program": "dft", "energy_above_hull_meV_per_atom": 42, "magnetic_order": "none"}, "notes_on_the_results": {"notes": ["Without the coupling, neither edge is a threefold level that lies clear of the other bands, so no split-off energy is given.", "Spins at the valence edge: the band's two branches lie within 1 meV of each other. Near the zone-boundary point k = (1, 0, 0) they have no splitting that is linear in k, or one with a coefficient under 0.05 eV Å.", "Spins at the conduction edge: the band's two branches lie within 1 meV of each other. Near Γ they have no splitting that is linear in k, or one with a coefficient under 0.05 eV Å.", "The remaining notes are on the crystal's structure and ground state.", "The crystal's relaxation moved far from the starting structure.", "The crystal's structure is within 0.1 Å of space group Cmcm."]}, "run_times": {"this_property": ["r²SCAN+SOC single point with band energies (12 atoms, 48 k-points, with a search for the band edges over many further k-points): 52 s on 16 vCPUs (Intel Xeon)."]}}